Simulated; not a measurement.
{"material": "amorphous SiO₂/largely crystalline HfO₂ with an oxide layer of 75% Yb and 25% Be", "family": "dipole layers between amorphous silica and largely crystalline hafnia", "design": {"dopant": "Be", "codopant": "Yb", "share": 75}, "added_cations_1e14_per_cm2": {"Be": 1.81, "Yb": 5.44}, "method": "Learned potentials made this structure. NEP89 quenched the two films, and PET-MAD relaxed them, and then, with every mass set to 25 u, melted the middle of the stack at 5000 K, held it at 3200 K for 4.5 ps, cooled it to 1400 K in 9 ps and then to 100 K, and relaxed it. r²SCAN in VASP at 420 eV (PAW, Γ point, dipole correction) then relaxed it for up to 12 steps, towards 0.12 eV/Å. Atoms tagged 0 stayed where the potentials put them, and those tagged 2 moved as one body. A threshold shift is the vacuum step of a blank, which is the same stack with a layer of HfO₂, less this stack's. The learned potential is poor for open 4f shells, so it melted Lu in place of Yb, and only the DFT relaxation tells the two apart. There Yb is trivalent, with its 4f electrons held in the core, so their levels are left out of the gap. Our DFT code has no PAW file of Eu, Gd or Yb with 4f in the core, so VASP calculated these cells. The undoped ones are our DFT code's.", "check_against_measurements": "This method missed its check: for six elements, differences between mean shifts were 0.32 V off, where 0.25 was allowed and predicting no change gives 0.44. That supports a large change's direction, and not its size. The other quantities are unchecked. No measured shift was compared for Be. No measured shift was compared for Yb.", "limits": "There is no silicon channel, gate metal or fixed charge, and the layer was put at the interface by hand. The potentials have no explicit long-range electrostatics. PET-MAD's energies favour large dipoles more than r²SCAN's do, so it probably exaggerates differences between layers. The slab's free faces can set its gap. The melt's height is fixed by an assumed volume for each oxide, which the added thickness mostly repeats.", "note": "This is one small glass. Its step scatters from glass to glass by 0.6 to 1.2 V, depending on the layer, so only the mean of many is a prediction. A state's shares are of its weight inside VASP's PAW spheres, and another division would give other shares.", "zero_of_the_shifts": "The blank only adds HfO₂ to HfO₂, which should shift nothing, yet its vacuum step lies 0.26 ± 0.05 V from that of the stack with no layer, for an unknown cause. So the zero of these shifts is unsure by about that much, and those from the blank were mostly more negative than the measured ones.", "threshold_shift_of_all_cells_V": {"mean": -0.31, "standard_error": 0.082, "cells": 125, "mean_from_the_stack_with_no_layer": -0.051}, "r2SCAN": {"vacuum_step_hafnia_less_silica_eV": -0.082, "slab_gap_eV": 4.273, "highest_filled_state_shares": {"Si": 0.0, "O": 0.95, "Hf": 0.05, "Yb": 0.0, "Be": 0.0}, "lowest_empty_state_shares": {"Si": 0.07, "O": 0.23, "Hf": 0.64, "Yb": 0.07, "Be": 0.0}, "threshold_shift_V": -1.446, "largest_force_left_eV_per_angstrom": 0.246, "dopants": {"Be": {"effective_coordination_number": 2.96, "oxygen_bond_angstrom": 1.539, "share_of_its_oxygens_on_Si": 0.33, "share_of_its_oxygens_on_Hf": 0.5}, "Yb": {"effective_coordination_number": 4.82, "oxygen_bond_angstrom": 2.196, "share_of_its_oxygens_on_Si": 0.64, "share_of_its_oxygens_on_Hf": 0.41}}, "Si_O_Si_bridges": 39, "oxygens_on_one_Si": 18, "O_O_bonds": 0}, "structure_from_the_learned_potentials": {"cell_angstrom": [10.5, 10.5, 29.0], "elements": "Si O O O O O O O O O Si O Si O O Si Si Si O O O O Si O O O O O Si O O Si O O O Si Si O O O O O O O O Si O Si O O Si Si Si O Si Si Si Si O O Si O O Si O O O Si O O Si O O O Hf Hf Hf O O Hf Hf O O O O Hf O O O Hf O O Hf O O O Hf O O Hf Hf Hf O Hf O O O O Hf O Hf O O O Hf Hf O O O O Hf O Hf O Hf O O O O Hf O O O O O O O Hf O O O O Hf Hf O Yb O O Yb Yb Yb Yb Yb O O O Be O O O O O Be", "tags": "1011111110001011000010010010010011111100010010001011111110001100110001112112111111112222111212121212212112212222211121222121221212221121112112221111111111111111111", "positions_angstrom": [[5.741, 4.406, 12.204], [1.604, 3.578, 8.761], [9.075, 1.506, 9.923], [3.196, 3.032, 10.835], [4.877, 5.388, 13.141], [8.146, 9.722, 10.01], [3.356, 1.912, 15.786], [5.671, 4.815, 10.618], [5.727, 9.026, 10.527], [5.848, 6.997, 9.124], [1.526, 3.075, 7.228], [8.261, 9.441, 5.496], [8.611, 3.952, 13.322], [1.726, 1.472, 7.162], [9.8, 4.968, 13.691], [10.341, 0.55, 14.103], [8.939, 3.014, 6.143], [4.393, 4.19, 7.17], [9.164, 0.213, 7.62], [5.529, 4.785, 6.111], [4.763, 0.958, 10.543], [5.599, 0.946, 6.325], [9.341, 0.075, 6.002], [8.896, 0.076, 14.733], [7.541, 5.536, 7.681], [2.897, 3.779, 6.564], [0.285, 2.01, 14.681], [0.413, 10.182, 5.74], [8.28, 0.438, 8.94], [1.789, 7.447, 12.255], [4.138, 5.215, 8.402], [7.196, 8.347, 6.129], [0.699, 2.552, 11.004], [7.228, 8.302, 12.376], [0.624, 9.748, 10.472], [9.804, 1.824, 11.336], [1.614, 8.998, 9.503], [5.276, 2.838, 12.359], [1.435, 9.415, 7.98], [3.192, 10.084, 6.092], [8.231, 4.339, 5.439], [8.903, 2.822, 12.21], [5.116, 2.912, 7.865], [6.744, 0.899, 8.655], [8.031, 7.21, 10.073], [7.1, 5.345, 6.121], [7.702, 2.66, 7.166], [7.386, 6.855, 8.625], [3.086, 9.416, 10.278], [7.171, 6.848, 5.441], [1.751, 3.573, 10.365], [4.842, 5.868, 9.702], [4.108, 1.954, 11.632], [7.262, 4.697, 12.737], [4.601, 9.988, 9.915], [8.403, 4.933, 17.975], [7.327, 8.572, 10.797], [1.708, 10.411, 6.724], [7.702, 8.119, 7.658], [9.097, 1.572, 5.351], [4.632, 2.306, 16.782], [10.221, 0.632, 12.424], [4.488, 10.1, 8.321], [6.295, 1.896, 7.463], [1.539, 7.38, 9.619], [8.713, 5.26, 16.4], [5.653, 8.899, 6.146], [4.717, 10.113, 6.712], [10.487, 3.394, 6.654], [1.558, 5.08, 10.93], [2.127, 6.588, 10.911], [3.756, 6.553, 10.695], [4.702, 6.094, 23.649], [0.808, 5.79, 20.008], [10.358, 6.126, 15.264], [6.141, 9.597, 22.122], [5.201, 9.56, 17.412], [3.295, 0.973, 12.654], [1.822, 0.876, 17.982], [7.205, 0.936, 19.467], [3.875, 7.529, 19.696], [4.448, 3.786, 17.438], [6.235, 2.633, 19.945], [5.943, 6.374, 19.931], [2.261, 6.096, 23.598], [0.891, 2.596, 22.117], [9.953, 9.596, 23.649], [5.026, 0.847, 21.831], [1.864, 6.99, 14.992], [1.327, 2.108, 16.447], [0.739, 2.674, 19.988], [10.275, 7.846, 21.834], [2.294, 7.926, 16.823], [5.028, 7.845, 21.836], [1.191, 9.967, 20.01], [10.277, 4.347, 21.833], [10.478, 10.413, 18.498], [2.261, 2.596, 23.59], [6.772, 4.742, 17.862], [8.807, 4.344, 23.226], [6.144, 2.596, 22.127], [5.204, 4.283, 19.236], [9.953, 6.095, 23.649], [7.457, 7.83, 19.388], [9.252, 8.787, 19.217], [5.027, 4.344, 21.835], [2.302, 0.843, 21.635], [8.735, 6.252, 18.886], [0.892, 6.097, 22.123], [2.261, 9.599, 23.595], [3.554, 4.343, 23.223], [7.512, 2.598, 23.605], [7.555, 4.341, 21.642], [6.909, 8.283, 17.529], [1.97, 4.18, 19.353], [0.126, 7.252, 18.818], [7.554, 0.851, 21.642], [9.132, 1.212, 19.482], [7.554, 7.845, 21.641], [4.702, 9.595, 23.646], [3.555, 0.844, 23.22], [0.577, 8.894, 17.317], [6.141, 6.094, 22.125], [3.581, 5.482, 19.502], [3.556, 7.844, 23.224], [7.511, 9.599, 23.595], [6.506, 9.581, 19.96], [2.304, 4.347, 21.636], [8.031, 3.335, 14.709], [8.806, 7.845, 23.225], [9.955, 2.594, 23.646], [10.275, 0.845, 21.831], [3.491, 2.799, 19.698], [7.205, 0.409, 17.558], [4.702, 2.593, 23.649], [4.308, 7.649, 17.708], [2.112, 7.655, 18.862], [2.956, 0.777, 19.6], [7.512, 6.097, 23.598], [3.299, 9.58, 16.422], [4.022, 9.587, 19.456], [2.304, 7.845, 21.64], [0.892, 9.596, 22.121], [8.807, 0.845, 23.225], [0.626, 6.328, 17.162], [1.78, 9.866, 12.193], [1.481, 3.739, 17.448], [6.466, 6.87, 14.995], [7.655, 8.615, 15.469], [3.826, 10.498, 14.613], [6.616, 4.784, 15.618], [8.129, 1.613, 16.015], [5.479, 7.409, 13.254], [10.035, 1.335, 17.058], [5.715, 9.82, 15.437], [3.637, 8.57, 13.574], [9.81, 2.614, 19.365], [6.004, 2.482, 15.938], [9.433, 7.701, 15.019], [1.162, 10.091, 14.239], [9.078, 3.626, 18.534], [4.66, 1.082, 17.91], [2.438, 7.551, 13.684]]}, "structure_after_r2SCAN": {"cell_angstrom": [10.5, 10.5, 29.0], "elements": "Si O O O O O O O O O Si O Si O O Si Si Si O O O O Si O O O O O Si O O Si O O O Si Si O O O O O O O O Si O Si O O Si Si Si O Si Si Si Si O O Si O O Si O O O Si O O Si O O O Hf Hf Hf O O Hf Hf O O O O Hf O O O Hf O O Hf O O O Hf O O Hf Hf Hf O Hf O O O O Hf O Hf O O O Hf Hf O O O O Hf O Hf O Hf O O O O Hf O O O O O O O Hf O O O O Hf Hf O Yb O O Yb Yb Yb Yb Yb O O O Be O O O O O Be", "tags": "1011111110001011000010010010010011111100010010001011111110001100110001112112111111112222111212121212212112212222211121222121221212221121112112221111111111111111111", "positions_angstrom": [[5.766, 4.385, 12.165], [1.604, 3.578, 8.761], [9.077, 1.538, 9.875], [3.25, 3.082, 10.766], [4.879, 5.321, 13.127], [8.115, 9.739, 10.02], [3.223, 2.122, 15.594], [5.678, 4.801, 10.58], [5.69, 8.996, 10.554], [5.848, 6.997, 9.124], [1.526, 3.075, 7.228], [8.261, 9.441, 5.496], [8.643, 4.055, 13.253], [1.726, 1.472, 7.162], [9.82, 5.084, 13.61], [10.274, 0.607, 14.004], [8.939, 3.014, 6.143], [4.393, 4.19, 7.17], [9.164, 0.213, 7.62], [5.529, 4.785, 6.111], [4.774, 0.95, 10.512], [5.599, 0.946, 6.325], [9.341, 0.075, 6.002], [8.801, 0.185, 14.594], [7.541, 5.536, 7.681], [2.897, 3.779, 6.564], [0.267, 2.089, 14.462], [0.413, 10.182, 5.74], [8.28, 0.438, 8.94], [1.763, 7.462, 12.19], [4.138, 5.215, 8.402], [7.196, 8.347, 6.129], [0.753, 2.504, 10.97], [7.188, 8.348, 12.404], [0.564, 9.617, 10.45], [9.804, 1.87, 11.286], [1.604, 8.944, 9.483], [5.328, 2.807, 12.295], [1.435, 9.415, 7.98], [3.192, 10.084, 6.092], [8.231, 4.339, 5.439], [8.949, 2.93, 12.129], [5.116, 2.912, 7.865], [6.744, 0.899, 8.655], [8.017, 7.222, 10.082], [7.1, 5.345, 6.121], [7.702, 2.66, 7.166], [7.386, 6.855, 8.625], [3.059, 9.421, 10.255], [7.171, 6.848, 5.441], [1.771, 3.57, 10.358], [4.844, 5.863, 9.696], [4.12, 1.978, 11.568], [7.285, 4.764, 12.625], [4.581, 9.974, 9.913], [8.311, 5.206, 17.793], [7.321, 8.585, 10.818], [1.708, 10.411, 6.724], [7.702, 8.119, 7.658], [9.097, 1.572, 5.351], [4.493, 2.552, 16.583], [10.144, 0.634, 12.323], [4.488, 10.1, 8.321], [6.295, 1.896, 7.463], [1.614, 7.32, 9.536], [8.586, 5.543, 16.211], [5.653, 8.899, 6.146], [4.717, 10.113, 6.712], [10.487, 3.394, 6.654], [1.56, 5.069, 10.925], [2.13, 6.574, 10.888], [3.782, 6.546, 10.728], [4.616, 6.345, 23.426], [0.717, 6.046, 19.81], [10.272, 6.33, 15.149], [6.055, 9.848, 21.899], [5.138, 9.813, 17.29], [3.227, 1.039, 12.546], [1.688, 1.143, 17.792], [7.117, 1.2, 19.315], [3.778, 7.782, 19.523], [4.357, 4.047, 17.219], [6.134, 2.886, 19.744], [5.855, 6.627, 19.737], [2.175, 6.347, 23.375], [0.805, 2.847, 21.894], [9.867, 9.847, 23.426], [4.94, 1.098, 21.608], [1.794, 7.143, 14.908], [1.204, 2.342, 16.261], [0.662, 2.929, 19.776], [10.189, 8.097, 21.611], [2.21, 8.158, 16.692], [4.942, 8.096, 21.612], [1.082, 10.203, 19.805], [10.191, 4.598, 21.61], [10.367, 10.674, 18.309], [2.175, 2.848, 23.367], [6.686, 4.959, 17.698], [8.721, 4.596, 23.003], [6.058, 2.847, 21.904], [5.094, 4.529, 19.039], [9.867, 6.346, 23.426], [7.358, 8.088, 19.177], [9.134, 9.078, 19.031], [4.941, 4.596, 21.612], [2.216, 1.095, 21.412], [8.636, 6.542, 18.687], [0.806, 6.348, 21.9], [2.175, 9.851, 23.372], [3.469, 4.595, 23.0], [7.426, 2.85, 23.382], [7.469, 4.592, 21.419], [6.83, 8.521, 17.315], [1.865, 4.456, 19.133], [0.03, 7.552, 18.68], [7.468, 1.102, 21.419], [9.028, 1.5, 19.263], [7.468, 8.097, 21.418], [4.616, 9.846, 23.423], [3.469, 1.095, 22.998], [0.499, 9.147, 17.176], [6.055, 6.346, 21.902], [3.484, 5.739, 19.28], [3.47, 8.095, 23.001], [7.425, 9.85, 23.372], [6.395, 9.826, 19.743], [2.219, 4.598, 21.413], [8.015, 3.468, 14.626], [8.72, 8.096, 23.002], [9.869, 2.846, 23.423], [10.189, 1.096, 21.608], [3.387, 3.07, 19.471], [7.032, 0.648, 17.436], [4.616, 2.844, 23.426], [4.235, 7.903, 17.562], [2.026, 7.896, 18.693], [2.852, 1.047, 19.385], [7.426, 6.348, 23.374], [3.231, 9.804, 16.299], [3.907, 9.852, 19.266], [2.218, 8.097, 21.417], [0.806, 9.847, 21.898], [8.721, 1.096, 23.002], [0.487, 6.606, 17.037], [1.716, 9.914, 12.137], [1.382, 3.995, 17.217], [6.25, 7.009, 14.808], [7.503, 8.693, 15.183], [3.778, 10.658, 14.511], [6.508, 4.938, 15.453], [7.943, 1.713, 15.839], [5.315, 7.411, 13.041], [9.895, 1.557, 16.835], [5.673, 10.081, 15.302], [3.555, 8.698, 13.452], [9.734, 2.886, 19.149], [5.862, 2.695, 15.721], [9.352, 7.88, 14.78], [1.079, 10.128, 14.144], [9.049, 3.935, 18.346], [4.516, 1.342, 17.72], [2.37, 7.675, 13.618]]}, "run_times": ["melt and quench of 2 cells with the learned potential PET-MAD, 64 runs (163 atoms): 3,358 to 9,322 s each on 4 vCPUs (AMD EPYC).", "r²SCAN relaxation in VASP, 128 runs (163 atoms): 1,114 to 22,033 s each on 16 vCPUs (AMD EPYC, Intel Xeon).", "HSE06 single point in VASP, 4 runs (163 atoms): 1,211 to 2,397 s each on 16 vCPUs (AMD EPYC, Intel Xeon)."]}